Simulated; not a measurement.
{"formula": "Ba3GaPu2O9", "space_group": "P-3m1", "property": "relaxed structure and formation energy", "method": {"name": "r²SCAN", "program": "dft", "known_error": "On compounds of Pa to Cm in our tests, with or without rVV10, it missed over 50 measured formation enthalpies by 0.07 to 0.08 eV per atom and 147 volumes by 2.2% on average."}, "notes": ["A learned potential took the relaxation's first steps, and DFT finished it. No distortion of lower symmetry was looked for, except any that an order of spins or orbitals brings, so the crystal may be unstable against one.", "The values with spin–orbit coupling rest on a further run, with no atom moved and the spins started along c. All the others leave it out. With Pa to Cm we haven't tested the coupling's effect on the formation energy against measurement, and it can differ much between functionals and between programs.", "The hull is built from a list of measured and predicted phases of these elements, in the same method. Most of those were relaxed by a learned potential and then loosely by DFT, which in a few left the potential's cell as it was.", "In our tests the cohesive energies of Th to Cm missed by up to 1 eV per atom.", "The density takes Pu's mass number as 244.", "A label such as Ba1 counts that element's sites, in the structure's order.", "The formation energy is relative to bcc Ba, α-Ga, distorted δ-Pu (not its usual form, antiferromagnetic in r²SCAN, unlike the real metal) and O₂ molecules.", "Our list of phases has no other structure of this formula, so none was compared.", "A partly filled 5f shell has several states in r²SCAN, and a calculation can end in one that is up to 0.1 eV per atom above the lowest, with another gap and another ranking of the magnetic orders.", "The moments on plutonium are the spins alone, without the orbital moment, which opposes the spin and is usually as large or larger. The real moments on plutonium, and their order, may be quite different, or they may vanish.", "Plutonium has no stable isotope, so this crystal is radioactive.", "r²SCAN can give a metal moments that are too large, or that the real one lacks, and can choose the wrong order."], "caution": "Some of these results are doubtful; see the notes after them.", "values": {"formation_energy_eV_per_atom": -3.027, "energy_above_hull_meV_per_atom": 29, "cohesive_energy_eV_per_atom": 5.76, "band_gap_eV": 0.0, "states_at_fermi_level_per_eV_per_atom": 0.21, "unenhanced_sommerfeld_coefficient_mJ_per_K2_per_mol_of_atoms": 0.49, "density_g_per_cm3": 8.16, "volume_Å3_per_atom": 15.12, "magnetic_order": "ferromagnetic", "kind_of_order_is_decided_in_this_method": true, "net_moment_μB_per_formula_unit": 7.0, "formation_energy_with_spin_orbit_eV_per_atom": -3.066, "band_gap_with_spin_orbit_eV": 0.0, "states_at_fermi_level_with_spin_orbit_per_eV_per_atom": 0.33, "dimensions_of_bonding": 3, "is_polar": false, "nearest_neighbours_Å": {"Ga–O": 2.02, "Pu–O": 2.15, "Ba–O": 2.93}, "neighbours": {"Ba1": "12 O (6 at 2.98 and 6 at 3.01 Å) [BaO₁₂ cuboctahedron]", "Ba2": "12 O (3 at 2.93, 6 at 2.98 and 3 at 3.06 Å) [BaO₁₂ cuboctahedron]", "Ga": "6 O at 2.02 Å [GaO₆ octahedron]", "Pu": "6 O (3 at 2.15 and 3 at 2.17 Å) [PuO₆ octahedron]", "O1": "2 Pu at 2.17 Å (180° apart) and 4 Ba (2 at 2.98 and 2 at 3.06 Å)", "O2": "1 Ga at 2.02 Å, 1 Pu at 2.15 Å and 4 Ba (1 at 2.93, 2 at 2.98 and 1 at 3.01 Å)"}, "shortest_distances_of_other_pairs_Å": {"Ba–Pu": 3.51, "Ba–Ga": 3.63}, "lowest_mixture_of_other_formulas": [{"formula": "BaPuO3", "space_group": "Pnma", "share_of_atoms": 0.417, "formation_energy_eV_per_atom": -3.34, "structure_is_from": "the Materials Project"}, {"formula": "Ba3Ga4O9", "space_group": "P-1", "share_of_atoms": 0.267, "formation_energy_eV_per_atom": -2.528, "structure_is_from": "the Materials Project"}, {"formula": "Ba2PuO5", "space_group": "C2/c", "share_of_atoms": 0.267, "formation_energy_eV_per_atom": -3.04, "structure_is_from": "Alexandria"}, {"formula": "PuO2", "space_group": "Fm-3m", "share_of_atoms": 0.05, "formation_energy_eV_per_atom": -3.581, "structure_is_from": "the Materials Project"}], "energy_above_that_mixture_meV_per_atom": 29}, "structure": {"cell": {"a": 5.961, "c": 7.369}, "sites": [["Ba", "1a", 0, 0, 0], ["Ba", "2d", "1/3", "2/3", 0.3429], ["Ga", "1b", 0, 0, 0.5], ["Pu", "2d", "1/3", "2/3", 0.8195], ["O", "3e", 0.5, 0, 0], ["O", "6i", 0.1601, 0.8399, 0.6581]], "relaxed_in": "r²SCAN", "before_relaxation": {"source": "a calculated one from the Alexandria database", "space_group": "P-3m1", "cell": {"a": 6.011, "c": 7.421}, "sites": [["Ba", "1a", 0, 0, 0], ["Ba", "2d", "1/3", "2/3", 0.344], ["Ga", "1b", 0, 0, 0.5], ["Pu", "2d", "1/3", "2/3", 0.8225], ["O", "3e", 0.5, 0, 0], ["O", "6i", 0.1614, 0.8386, 0.6597]]}}, "notes_on_the_results": {"notes": ["The states at the Fermi level are averaged over about 0.1 eV. Its bands overlap so little that this average may be what gives it most of them, so they and the Sommerfeld coefficient are only rough.", "Through its 12 O, Ba1 shares faces with 6 Ba, 2 Ga and 6 Pu, and corners with 12 Ba. Through its 12 O, Ba2 shares faces with 6 Ba, 3 Ga and 5 Pu, and corners with 12 Ba. Through its 6 O, Ga shares faces with 8 Ba, and corners with 6 Pu. Through its 6 O, Pu shares faces with 8 Ba, and corners with 3 Ga and 3 Pu (Pu–O–Pu 180°).", "It has no gap, as the valence and conduction bands overlap, by at least 0.05 eV. r²SCAN puts the filled 5f levels of plutonium too high and the empty ones too low, which can close a gap, and then makes its magnetic order unreliable. Such salts are usually insulators, so the real crystal may well have a gap.", "With spin–orbit coupling any gap is at most 0.04 eV."]}, "run_times": {"relaxation_and_ground_state": ["The learned potential PET-OMat, first guess at the structure, which DFT may not use (15 atoms): 8 s on 4 vCPUs (Intel Xeon).", "r²SCAN single point, 9 runs (15 atoms, spin-polarised): from 32 s to 1.8 min (both of those: 72 k-points, light settings) on 4 vCPUs (Intel Xeon), summing to 9.9 min.", "r²SCAN single point, 16 runs (spin-polarised): from 13 s (30 atoms, 50 k-points, light settings) to 2.5 min (30 atoms, 90 k-points) on 16 vCPUs (Intel Xeon), summing to 15 min.", "r²SCAN relaxation, 4 runs (spin-polarised): from 40 s (15 atoms, 240 k-points, 6 steps) to 7.0 min (30 atoms, 48 k-points, 7 steps) on 16 vCPUs, summing to 16 min.", "r²SCAN single point with band energies, 4 runs (15 atoms, 420 k-points, spin-polarised): from 80 s (bands at 34 k-points) to 2.3 min (bands at 283 k-points) on 16 vCPUs (Intel Xeon), summing to 7.5 min.", "r²SCAN single point with density of states (15 atoms, 90 k-points, 720-point k-mesh for the density of states, spin-polarised): 66 s on 16 vCPUs (Intel Xeon).", "r²SCAN+SOC single point with density of states (15 atoms, 90 k-points, 720-point k-mesh for the density of states): 13 min on 16 vCPUs (Intel Xeon).", "r²SCAN+SOC single point with band energies (15 atoms, 90 k-points, bands at 19 k-points): 10 min on 16 vCPUs (Intel Xeon).", "Together these used 17 vCPU-hours."]}}